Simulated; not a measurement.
{"formula": "CsK3Te2", "space_group": "Pmc2_1", "property": "relaxed structure and formation energy", "method": {"name": "r²SCAN+rVV10", "program": "dft"}, "notes": ["A learned potential took the relaxation's first steps, and DFT finished it. No distortion of lower symmetry was looked for, except any that an order of spins or orbitals brings, so the crystal may be unstable against one.", "The values with spin–orbit coupling rest on a further run, with no atom moved. All the others leave it out.", "The hull is built from a list of measured and predicted phases of these elements, in the same method. Most of those were relaxed by a learned potential and then loosely by DFT, which in a few left the potential's cell as it was.", "A label such as K1 counts that element's sites, in the structure's order.", "The formation energy is relative to bcc Cs, bcc K and trigonal Te.", "Our list of phases has no other structure of this formula, so none was compared.", "The gap in r²SCAN+rVV10 is typically 20 to 30% too narrow, by our tests.", "With spin–orbit coupling a gap in r²SCAN+rVV10 is usually too narrow, so it needn't be nearer the real one than the gap without."], "values": {"formation_energy_eV_per_atom": -1.229, "energy_above_hull_meV_per_atom": 8, "cohesive_energy_eV_per_atom": 2.65, "band_gap_eV": 2.5, "gap_is_direct": true, "least_direct_gap_eV": 2.5, "density_g_per_cm3": 3.29, "volume_Å3_per_atom": 42.51, "magnetic_order": "none", "formation_energy_with_spin_orbit_eV_per_atom": -1.225, "band_gap_with_spin_orbit_eV": 2.32, "least_direct_gap_with_spin_orbit_eV": 2.32, "dimensions_of_bonding": 3, "is_polar": true, "nearest_neighbours_Å": {"K–Te": 3.37, "Cs–Te": 3.8}, "neighbours": {"Cs": "5 Te (1 at 3.80, 2 at 3.85 and 2 at 4.01 Å) and 2 K at 4.01 Å", "K1": "4 Te (1 at 3.37, 2 at 3.42 and 1 at 3.47 Å) [KTe₄ tetrahedron, angles 101 to 117°]", "K2": "4 Te (2 at 3.45, 1 at 3.51 and 1 at 3.52 Å) [KTe₄ tetrahedron, angles 101 to 119°]", "K3": "5 Te (1 at 3.62, 2 at 3.81 and 2 at 3.98 Å) [KTe₅ square pyramid]", "Te1": "8 K at 3.37 to 3.98 Å and 1 Cs at 3.80 Å", "Te2": "5 K at 3.42 to 3.62 Å and 4 Cs (2 at 3.85 and 2 at 4.01 Å)"}, "lowest_mixture_of_other_formulas": [{"formula": "K2Te", "space_group": "Fm-3m", "share_of_atoms": 0.5, "formation_energy_eV_per_atom": -1.205, "structure_is_from": "the Materials Project"}, {"formula": "CsKTe", "space_group": "Pnma", "share_of_atoms": 0.5, "formation_energy_eV_per_atom": -1.27, "structure_is_from": "OQMD"}], "energy_above_that_mixture_meV_per_atom": 8}, "structure": {"cell": {"a": 5.512, "b": 10.391, "c": 8.907}, "sites": [["Cs", "2a", 0, 0.0597, 0], ["K", "2a", 0, 0.3273, 0.3728], ["K", "2b", 0.5, 0.177, 0.676], ["K", "2b", 0.5, 0.4312, 0.0451], ["Te", "2a", 0, 0.3628, 0.7607], ["Te", "2b", 0.5, 0.1491, 0.2829]], "relaxed_in": "r²SCAN+rVV10", "before_relaxation": {"source": "a calculated one from the Alexandria database", "space_group": "Pmc2_1", "cell": {"a": 5.513, "b": 10.622, "c": 9.144}, "sites": [["Cs", "2a", 0, 0.0696, 0], ["K", "2a", 0, 0.3251, 0.3812], ["K", "2b", 0.5, 0.181, 0.6741], ["K", "2b", 0.5, 0.4252, 0.0541], ["Te", "2a", 0, 0.3691, 0.7637], ["Te", "2b", 0.5, 0.143, 0.2873]]}}, "notes_on_the_results": {"notes": ["No moments survive from a start with parallel spins.", "The band gap is direct, at Γ."], "on_the_method": {"known_error": "On compounds with a large volume per atom in our tests, it missed measured formation enthalpies by 0.06 eV per atom and volumes by 1.7% on average. Its competing phases and elements may have used any of our builds. Put on one zero, their energies agreed within 0.13 meV per atom in nine of ten, but about one magnetic run in fifty ended in another state."}}, "run_times": {"relaxation_and_ground_state": ["The learned potential PET-MAD, first guess at the structure, which DFT may not use (12 atoms): 13 s on 4 vCPUs (AMD EPYC).", "r²SCAN+rVV10 single point, 2 runs (12 atoms): 20 s (12 k-points) and 53 s (24 k-points, spin-polarised) on 4 vCPUs (Intel Xeon).", "r²SCAN+rVV10 relaxation, 2 runs (12 atoms): 7 s (90 k-points, 2 steps) and 21 s (24 k-points, 6 steps) on 16 vCPUs.", "r²SCAN+rVV10 single point with band energies (12 atoms, 24 k-points, bands at 58 k-points): 8 s on 16 vCPUs (AMD EPYC).", "r²SCAN+rVV10 single point with band energies (12 atoms, 24 k-points, bands at 4 k-points): 30 s on 4 vCPUs (Intel Xeon).", "r²SCAN+rVV10+SOC single point with band energies, 2 runs (12 atoms, 12 k-points): 11 s (with a search for the band edges over many further k-points) and 12 s (bands at 13 k-points) on 16 vCPUs (AMD EPYC).", "Together these used 23 vCPU-minutes."]}}